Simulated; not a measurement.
{"formula": "CaCuZnGe2", "space_group": "I-4m2", "property": "Bader charges", "method": {"name": "r²SCAN, with Bader's analysis of the density", "program": "our DFT code", "known_error": "In our tests on over 100 crystals, our DFT code's and VASP's mean charges of an element differed by 0.01 e in the median, and by about 0.3 e at most, in perchlorates, where our DFT code's match a calculation with all the electrons."}, "notes": ["A Bader charge is not an oxidation state: in a salt it's usually smaller, and in an alloy it also counts how the atoms share the space.", "Our own script averages the atoms' charges, and gives any maximum of the density on a bond between two like atoms of a non-metal or metalloid to those atoms.", "Electrons between the atoms, as in an electride, count as an atom's unless the density has a maximum there."], "values": {"mean_charges_e": {"Ca": 1.41, "Cu": -0.12, "Zn": 0.18, "Ge": -0.73}, "mean_basin_volumes_Å3": {"Ca": 13.8, "Cu": 15.7, "Zn": 15.2, "Ge": 22.6}}, "structure": {"cell": {"a": 4.133, "c": 10.55}, "sites": [["Ca", "2a", 0, 0, 0], ["Cu", "2c", 0, 0.5, 0.25], ["Zn", "2d", 0, 0.5, 0.75], ["Ge", "4e", 0, 0, 0.3831]], "relaxed_in": "r²SCAN", "starting_structure": "a calculated one from the Alexandria database"}, "ground_state": {"method": "r²SCAN", "program": "our DFT code", "energy_above_hull_meV_per_atom": 0, "magnetic_order": "none"}, "run_times": {"this_property": ["Our DFT code, r²SCAN single point with Bader charges (5 atoms, 972 k-points): 15 s on 4 vCPUs (AMD EPYC)."]}}